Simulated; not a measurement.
{"formula": "SrCaAs2", "space_group": "P-62m", "property": "electronic permittivity and Born charges", "method": {"name": "HSE06 perturbation theory, with the ions held, on the structure from r²SCAN+rVV10", "program": "dft", "known_error": "In our tests of HSE06 on 19 crystals without moments, the electronic permittivity was typically 2% from the measured one, and at worst 35% too low."}, "notes": ["The indices and the reflectance, at normal incidence, hold well below the gap and above the vibrations, and the polarisability is by Clausius and Mossotti's relation. A single permittivity is a mean over directions, and the single index and the reflectance follow from the mean electronic permittivity. The principal indices are listed lowest first, and the birefringence is their spread.", "Tensors have x along a and y in the plane of a and b, and a Born tensor is that of the atom at its site's listed position, with a row for each direction of the field. An element's sites are numbered in the structure's order.", "The structure's stability wasn't tested in HSE06."], "caution": "Some of these results are doubtful; see the notes after them.", "structure": {"cell": {"a": 8.027, "c": 6.083}, "sites": [["Sr", "3f", 0.3544, 0, 0], ["Ca", "3g", 0.6856, 0, 0.5], ["As", "2e", 0, 0, 0.2118], ["As", "4h", "1/3", "2/3", 0.2946]], "relaxed_in": "r²SCAN+rVV10", "starting_structure": "a calculated one, made by putting other elements into a structure from the Materials Project or the Crystallography Open Database and relaxing it with the learned potential PET-OMat"}, "values": {"electronic_permittivity": 7.46, "refractive_index": 2.73, "principal_refractive_indices": [2.463, 2.463, 3.203], "birefringence": 0.74, "reflectance_below_the_gap": 0.215, "electronic_polarisability_Å3_per_formula_unit": 18.4, "electronic_permittivity_tensor": [[6.07, 0, 0], [0, 6.07, 0], [0, 0, 10.3]], "born_charges_e": [{"site": "Sr", "mean": 2.15, "tensor": [[1.99, 0, 0], [0, 2.07, 0], [0, 0, 2.37]]}, {"site": "Ca", "mean": 1.95, "tensor": [[2.11, 0, 0], [0, 2.04, 0], [0, 0, 1.69]]}, {"site": "As1", "mean": -2.04}, {"site": "As2", "mean": -2.05, "tensor": [[-2.06, -0.01, 0], [0.01, -2.06, 0], [0, 0, -2.03]]}]}, "ground_state": {"method": "r²SCAN+rVV10", "program": "dft", "energy_above_hull_meV_per_atom": 9, "magnetic_order": "none"}, "notes_on_the_results": {"notes": ["The DFT code puts the error of ε∞ from its k-points at 0.21, or 2.8% of its mean, which is within the 5% that we allow.", "Where the gap without exact exchange is narrow or closed, as it is here, HSE06's electronic permittivity can be far off.", "The remaining notes are on the crystal's structure and ground state.", "The crystal lies 9 meV per atom above another structure of this formula, one from our own calculations in space group P6_3/mmc.", "In r²SCAN+rVV10, a gap as narrow as this crystal's is often half the real one, or less."]}, "run_times": {"this_property": ["HSE06 single point (12 atoms, 36 k-points): 35 s on 16 vCPUs (AMD EPYC).", "HSE06 DFPT permittivity and Born charges with their ground state (12 atoms, 36 k-points, 8×8×8 k-mesh for the field's response in a reduced basis, 12-point k-mesh for the exact exchange in that response): 27 min on 32 vCPUs (AMD EPYC).", "Together these used 15 vCPU-hours."]}}